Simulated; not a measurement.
{"material": "Si₀.₈₇₅Ge₀.₁₂₅/Si₀.₉₆₈₇₅Sn₀.₀₃₁₂₅ on Si(001)", "family": "junctions of silicon, germanium and tin", "design": {"substrate": "Si", "face": "001", "first": "Si0.875Ge0.125", "second": "Si0.96875Sn0.03125"}, "junction": "Si₀.₈₇₅Ge₀.₁₂₅/Si₀.₉₆₈₇₅Sn₀.₀₃₁₂₅ on Si(001)", "substrate": "Si", "face": "001", "method": "VASP. Each layer is strained to the substrate's lattice and relaxed in r²SCAN+rVV10. Its band edges are HSE06's, plus the shift that spin–orbit coupling gives the valence edge in r²SCAN. A superlattice of the two, relaxed in r²SCAN, lines them up. An alloy's conduction edge is the centre of its lowest unfolded valley. Its valence edge comes from the centre of its cell's three top levels, split again by the standard three-band formula, with its parents' calculated splitting under this strain and the cell's own strength of spin–orbit coupling.", "check_against_measurements": {"summary": "Against 19 measured junctions on (001), the barrier for holes missed by 0.10 eV on average, which passed narrowly. Most were measured by only one laboratory each, 17 have pure silicon as one side, and only three differ in tin, by up to 10%. The four barriers for electrons all join silicon to alloys with at most 35% germanium, so those in germanium-rich or tin alloys are unchecked, as are junctions of germanium with its tin alloys, the (110) face and the gaps.", "properties": {"barrier for holes": {"bar": "met", "least_change_taken_as_resolved": "0.2 eV"}, "barrier for electrons": {"bar": "missed, with only four measured junctions against the six needed, though those were 0.05 eV off on average", "least_change_taken_as_resolved": "0.2 eV"}}}, "limits": "The atoms are at rest and the interfaces abrupt. Each layer is taken as coherent and uniform, whether or not it could be grown so. This method's gaps are mostly too small, by up to about 0.3 eV in cubic III–V compounds, 0.5 in cubic II–VI ones and 0.9 in ZnO, so it can close a narrow gap that is really open. Against the centre of the top levels in cells of 256 atoms, in r²SCAN without spin–orbit coupling, an alloy's valence edge was mostly within 0.04 eV, but up to 0.12 too low in alloys of very unlike anions, whose highest, partly localised level lay up to 0.18 above it. The small cell also mixes the valleys, so the conduction edge can lie 0.3 eV above the cell's lowest level, and is then uncertain by about 0.1.", "definition": "A barrier is the step in energy that a carrier meets in passing from the first layer into the second, as the mean of the superlattice's two interfaces. For electrons it is the second layer's conduction edge less the first's, and for holes the first layer's valence edge less the second's.", "barriers_eV": {"HSE06": {"electrons": -0.044, "holes": -0.003}, "HSE06 with spin–orbit coupling": {"electrons": -0.044, "holes": -0.007}}, "alignment_as_calculated": "of type I, with both carriers in the second layer, though its smaller barrier is near enough to zero for the method's error to change the type", "first_layer": {"material": "Si0.875Ge0.125", "cell": "one special quasirandom structure of 32 atoms", "unstrained_a_by_Vegards_law_A": 5.459, "mean_strain_in_plane_percent": -0.49, "strain_along_growth_axis_percent": 0.29, "mean_tensile_stress_in_plane_GPa": -0.7, "mean_bond_lengths_A": {"Ge–Ge": 2.422, "Si–Ge": 2.383, "Si–Si": 2.35}, "band_gap_eV": {"HSE06": 1.05, "HSE06 with spin–orbit coupling": 1.022}, "HSE06_valleys_above_conduction_edge_eV": {"Δ": [0.0, 0.0, 0.07], "X": [0.08, 0.12, 0.16], "L": [0.98, 0.98, 0.99, 0.98], "Γ": [2.13]}, "splitting_of_top_two_valence_bands_from_its_parents_under_this_strain_eV": 0.032, "small_cells_own_highest_level_above_the_valence_edge_eV": -0.001, "structure_before_relaxing": {"cell_A": [[7.682, 0.0, 0.0], [0.0, 7.682, 0.0], [0.0, 0.0, 10.969]], "symbols": ["Si", "Si", "Si", "Si", "Si", "Si", "Si", "Si", "Si", "Si", "Si", "Si", "Si", "Si", "Si", "Si", "Si", "Si", "Si", "Ge", "Si", "Ge", "Si", "Ge", "Si", "Si", "Si", "Si", "Si", "Si", "Ge", "Si"], "positions_A": [[0.0, 0.0, 0.686], [1.92, 0.0, 2.057], [1.92, 1.92, 3.428], [0.0, 1.92, 4.799], [0.0, 0.0, 6.17], [1.92, 0.0, 7.541], [1.92, 1.92, 8.912], [0.0, 1.92, 10.283], [0.0, 3.841, 0.686], [1.92, 3.841, 2.057], [1.92, 5.762, 3.428], [0.0, 5.762, 4.799], [0.0, 3.841, 6.17], [1.92, 3.841, 7.541], [1.92, 5.762, 8.912], [0.0, 5.762, 10.283], [3.841, 0.0, 0.686], [5.762, 0.0, 2.057], [5.762, 1.92, 3.428], [3.841, 1.92, 4.799], [3.841, 0.0, 6.17], [5.762, 0.0, 7.541], [5.762, 1.92, 8.912], [3.841, 1.92, 10.283], [3.841, 3.841, 0.686], [5.762, 3.841, 2.057], [5.762, 5.762, 3.428], [3.841, 5.762, 4.799], [3.841, 3.841, 6.17], [5.762, 3.841, 7.541], [5.762, 5.762, 8.912], [3.841, 5.762, 10.283]]}, "structure_after_relaxing": {"cell_A": [[7.682, 0.0, 0.0], [0.0, 7.682, 0.0], [0.0, 0.0, 10.95]], "symbols": ["Si", "Si", "Si", "Si", "Si", "Si", "Si", "Si", "Si", "Si", "Si", "Si", "Si", "Si", "Si", "Si", "Si", "Si", "Si", "Ge", "Si", "Ge", "Si", "Ge", "Si", "Si", "Si", "Si", "Si", "Si", "Ge", "Si"], "positions_A": [[0.004, 0.0, 0.683], [1.913, -0.003, 2.058], [1.897, 1.924, 3.397], [0.007, 1.924, 4.779], [0.028, -0.001, 6.129], [1.913, -0.007, 7.528], [1.898, 1.921, 8.876], [0.005, 1.925, 10.267], [0.007, 3.842, 0.688], [1.913, 3.845, 2.058], [1.916, 5.758, 3.423], [0.004, 5.758, 4.786], [0.004, 3.841, 6.149], [1.914, 3.848, 7.529], [1.916, 5.761, 8.902], [0.027, 5.759, 10.289], [3.837, -0.019, 0.709], [5.769, -0.007, 2.053], [5.785, 1.92, 3.401], [3.834, 1.923, 4.78], [3.813, -0.021, 6.154], [5.768, 0.017, 7.506], [5.785, 1.944, 8.895], [3.838, 1.925, 10.269], [3.834, 3.861, 0.714], [5.769, 3.849, 2.053], [5.765, 5.762, 3.428], [3.837, 5.757, 4.787], [3.837, 3.86, 6.175], [5.769, 3.824, 7.508], [5.764, 5.736, 8.924], [3.813, 5.759, 10.292]]}}, "second_layer": {"material": "Si0.96875Sn0.03125", "cell": "one special quasirandom structure of 32 atoms", "unstrained_a_by_Vegards_law_A": 5.466, "mean_strain_in_plane_percent": -0.62, "strain_along_growth_axis_percent": 0.43, "mean_tensile_stress_in_plane_GPa": -1.1, "mean_bond_lengths_A": {"Si–Si": 2.351, "Si–Sn": 2.512}, "band_gap_eV": {"HSE06": 1.004, "HSE06 with spin–orbit coupling": 0.971}, "HSE06_valleys_above_conduction_edge_eV": {"Δ": [0.0, 0.0, 0.08], "X": [0.11, 0.11, 0.18], "L": [1.07, 1.07, 1.07, 1.07], "Γ": [2.11]}, "splitting_of_top_two_valence_bands_from_its_parents_under_this_strain_eV": 0.039, "small_cells_own_highest_level_above_the_valence_edge_eV": 0.014, "structure_before_relaxing": {"cell_A": [[7.682, 0.0, 0.0], [0.0, 7.682, 0.0], [0.0, 0.0, 10.996]], "symbols": ["Si", "Si", "Si", "Si", "Si", "Si", "Si", "Si", "Si", "Si", "Si", "Si", "Si", "Si", "Si", "Si", "Si", "Si", "Si", "Si", "Si", "Si", "Si", "Si", "Si", "Si", "Si", "Si", "Si", "Sn", "Si", "Si"], "positions_A": [[0.0, 0.0, 0.687], [1.92, 0.0, 2.062], [1.92, 1.92, 3.436], [0.0, 1.92, 4.811], [0.0, 0.0, 6.185], [1.92, 0.0, 7.56], [1.92, 1.92, 8.934], [0.0, 1.92, 10.309], [0.0, 3.841, 0.687], [1.92, 3.841, 2.062], [1.92, 5.762, 3.436], [0.0, 5.762, 4.811], [0.0, 3.841, 6.185], [1.92, 3.841, 7.56], [1.92, 5.762, 8.934], [0.0, 5.762, 10.309], [3.841, 0.0, 0.687], [5.762, 0.0, 2.062], [5.762, 1.92, 3.436], [3.841, 1.92, 4.811], [3.841, 0.0, 6.185], [5.762, 0.0, 7.56], [5.762, 1.92, 8.934], [3.841, 1.92, 10.309], [3.841, 3.841, 0.687], [5.762, 3.841, 2.062], [5.762, 5.762, 3.436], [3.841, 5.762, 4.811], [3.841, 3.841, 6.185], [5.762, 3.841, 7.56], [5.762, 5.762, 8.934], [3.841, 5.762, 10.309]]}, "structure_after_relaxing": {"cell_A": [[7.682, 0.0, 0.0], [0.0, 7.682, 0.0], [0.0, 0.0, 10.979]], "symbols": ["Si", "Si", "Si", "Si", "Si", "Si", "Si", "Si", "Si", "Si", "Si", "Si", "Si", "Si", "Si", "Si", "Si", "Si", "Si", "Si", "Si", "Si", "Si", "Si", "Si", "Si", "Si", "Si", "Si", "Sn", "Si", "Si"], "positions_A": [[0.02, -0.0, 0.713], [1.92, -0.0, 2.059], [1.92, 1.901, 3.404], [0.018, 1.9, 4.775], [0.002, 0.0, 6.18], [1.92, -0.0, 7.548], [1.92, 1.919, 8.916], [0.02, 1.902, 10.321], [0.0, 3.841, 0.688], [1.92, 3.841, 2.058], [1.92, 5.781, 3.404], [0.018, 5.782, 4.775], [0.114, 3.841, 6.075], [1.92, 3.841, 7.541], [1.92, 5.763, 8.916], [0.02, 5.78, 10.321], [3.821, -0.0, 0.713], [5.762, -0.0, 2.06], [5.762, 1.92, 3.429], [3.823, 1.9, 4.775], [3.839, 0.0, 6.18], [5.762, 0.0, 7.556], [5.762, 1.807, 9.022], [3.821, 1.902, 10.321], [3.841, 3.841, 0.688], [5.762, 3.841, 2.059], [5.762, 5.762, 3.429], [3.823, 5.782, 4.775], [3.727, 3.841, 6.075], [5.762, 3.841, 7.548], [5.762, 5.875, 9.022], [3.821, 5.78, 10.321]]}}, "superlattice_before_relaxing": {"cell_A": [[7.682, 0.0, 0.0], [0.0, 7.682, 0.0], [0.0, 0.0, 32.893]], "symbols": ["Si", "Si", "Si", "Si", "Si", "Si", "Si", "Si", "Si", "Si", "Si", "Si", "Si", "Si", "Si", "Si", "Si", "Si", "Si", "Ge", "Si", "Ge", "Si", "Ge", "Si", "Si", "Si", "Si", "Si", "Si", "Ge", "Si", "Si", "Si", "Si", "Si", "Si", "Si", "Si", "Si", "Si", "Si", "Si", "Ge", "Si", "Si", "Si", "Si", "Si", "Si", "Si", "Si", "Si", "Si", "Si", "Si", "Si", "Si", "Si", "Si", "Si", "Si", "Si", "Si", "Si", "Si", "Si", "Si", "Si", "Si", "Si", "Si", "Si", "Si", "Si", "Si", "Si", "Sn", "Si", "Si", "Si", "Si", "Si", "Si", "Si", "Si", "Si", "Si", "Si", "Si", "Si", "Si", "Si", "Si", "Si", "Si"], "positions_A": [[0.004, 0.0, 0.683], [1.913, 7.679, 2.058], [1.897, 1.924, 3.397], [0.007, 1.924, 4.779], [0.028, 7.681, 6.129], [1.913, 7.675, 7.528], [1.898, 1.921, 8.876], [0.005, 1.925, 10.267], [0.007, 3.842, 0.688], [1.913, 3.845, 2.058], [1.916, 5.758, 3.423], [0.004, 5.758, 4.786], [0.004, 3.841, 6.149], [1.914, 3.848, 7.529], [1.916, 5.761, 8.902], [0.027, 5.759, 10.289], [3.837, 7.663, 0.709], [5.769, 7.675, 2.053], [5.785, 1.92, 3.401], [3.834, 1.923, 4.78], [3.813, 7.661, 6.154], [5.768, 0.017, 7.506], [5.785, 1.944, 8.895], [3.838, 1.925, 10.269], [3.834, 3.861, 0.714], [5.769, 3.849, 2.053], [5.765, 5.762, 3.428], [3.837, 5.757, 4.787], [3.837, 3.86, 6.175], [5.769, 3.824, 7.508], [5.764, 5.736, 8.924], [3.813, 5.759, 10.292], [0.004, 0.0, 11.632], [1.913, 7.679, 13.007], [1.897, 1.924, 14.346], [0.007, 1.924, 15.729], [0.007, 3.842, 11.637], [1.913, 3.845, 13.008], [1.916, 5.758, 14.373], [0.004, 5.758, 15.736], [3.837, 7.663, 11.659], [5.769, 7.675, 13.002], [5.785, 1.92, 14.351], [3.834, 1.923, 15.729], [3.834, 3.861, 11.664], [5.769, 3.849, 13.003], [5.765, 5.762, 14.378], [3.837, 5.757, 15.737], [0.02, 0.0, 17.138], [1.92, 0.0, 18.483], [1.92, 1.901, 19.828], [0.018, 1.9, 21.2], [0.002, 0.0, 22.604], [1.92, 0.0, 23.972], [1.92, 1.919, 25.341], [0.02, 1.902, 26.745], [0.0, 3.841, 17.112], [1.92, 3.841, 18.482], [1.92, 5.781, 19.828], [0.018, 5.782, 21.2], [0.114, 3.841, 22.499], [1.92, 3.841, 23.965], [1.92, 5.763, 25.341], [0.02, 5.78, 26.745], [3.821, 0.0, 17.138], [5.762, 0.0, 18.484], [5.762, 1.92, 19.854], [3.823, 1.9, 21.2], [3.839, 0.0, 22.604], [5.762, 0.0, 23.98], [5.762, 1.807, 25.446], [3.821, 1.902, 26.745], [3.841, 3.841, 17.112], [5.762, 3.841, 18.483], [5.762, 5.762, 19.854], [3.823, 5.782, 21.2], [3.727, 3.841, 22.499], [5.762, 3.841, 23.972], [5.762, 5.875, 25.446], [3.821, 5.78, 26.745], [0.02, 0.0, 28.117], [1.92, 0.0, 29.462], [1.92, 1.901, 30.807], [0.018, 1.9, 32.179], [0.0, 3.841, 28.091], [1.92, 3.841, 29.461], [1.92, 5.781, 30.807], [0.018, 5.782, 32.179], [3.821, 0.0, 28.117], [5.762, 0.0, 29.463], [5.762, 1.92, 30.833], [3.823, 1.9, 32.179], [3.841, 3.841, 28.091], [5.762, 3.841, 29.462], [5.762, 5.762, 30.833], [3.823, 5.782, 32.179]]}, "superlattice_after_relaxing": {"cell_A": [[7.682, 0.0, 0.0], [0.0, 7.682, 0.0], [0.0, 0.0, 32.893]], "symbols": ["Si", "Si", "Si", "Si", "Si", "Si", "Si", "Si", "Si", "Si", "Si", "Si", "Si", "Si", "Si", "Si", "Si", "Si", "Si", "Ge", "Si", "Ge", "Si", "Ge", "Si", "Si", "Si", "Si", "Si", "Si", "Ge", "Si", "Si", "Si", "Si", "Si", "Si", "Si", "Si", "Si", "Si", "Si", "Si", "Ge", "Si", "Si", "Si", "Si", "Si", "Si", "Si", "Si", "Si", "Si", "Si", "Si", "Si", "Si", "Si", "Si", "Si", "Si", "Si", "Si", "Si", "Si", "Si", "Si", "Si", "Si", "Si", "Si", "Si", "Si", "Si", "Si", "Si", "Sn", "Si", "Si", "Si", "Si", "Si", "Si", "Si", "Si", "Si", "Si", "Si", "Si", "Si", "Si", "Si", "Si", "Si", "Si"], "positions_A": [[-0.003, -0.007, 0.665], [1.917, 7.675, 2.028], [1.896, 1.925, 3.368], [0.012, 1.923, 4.763], [0.03, 7.679, 6.113], [1.913, 7.674, 7.518], [1.897, 1.92, 8.868], [0.007, 1.924, 10.265], [-0.009, 3.848, 0.671], [1.917, 3.847, 2.021], [1.922, 5.756, 3.398], [0.006, 5.757, 4.763], [0.006, 3.842, 6.134], [1.913, 3.848, 7.52], [1.916, 5.761, 8.896], [0.031, 5.759, 10.289], [3.844, 7.682, 0.672], [5.765, 7.677, 2.038], [5.786, 1.918, 3.392], [3.83, 1.923, 4.764], [3.811, 7.661, 6.142], [5.769, 0.017, 7.497], [5.786, 1.944, 8.89], [3.835, 1.924, 10.266], [3.85, 3.841, 0.678], [5.765, 3.845, 2.046], [5.76, 5.763, 3.413], [3.836, 5.757, 4.775], [3.836, 3.86, 6.163], [5.769, 3.824, 7.499], [5.765, 5.734, 8.922], [3.809, 5.758, 10.291], [0.006, 0.001, 11.633], [1.912, 7.681, 13.017], [1.896, 1.92, 14.371], [-0.01, 1.925, 15.741], [0.013, 3.841, 11.639], [1.912, 3.843, 13.025], [1.914, 5.763, 14.389], [-0.007, 5.758, 15.749], [3.835, 7.663, 11.661], [5.77, 7.674, 13.002], [5.785, 1.926, 14.344], [3.85, 1.925, 15.742], [3.828, 3.86, 11.666], [5.769, 3.849, 12.994], [5.768, 5.756, 14.373], [3.848, 5.757, 15.739], [-0.016, 0.001, 17.096], [1.916, -0.003, 18.427], [1.921, 1.888, 19.808], [0.023, 1.896, 21.195], [0.003, 0.003, 22.611], [1.921, 0.001, 23.979], [1.921, 1.918, 25.348], [0.025, 1.898, 26.758], [-0.004, 3.841, 17.117], [1.917, 3.845, 18.486], [1.915, 5.795, 19.816], [0.023, 5.787, 21.206], [0.117, 3.839, 22.499], [1.921, 3.841, 23.97], [1.92, 5.764, 25.347], [0.025, 5.784, 26.759], [3.857, -0.025, 17.115], [5.765, -0.004, 18.492], [5.761, 1.919, 19.857], [3.817, 1.896, 21.196], [3.838, 0.0, 22.608], [5.761, 0.001, 23.987], [5.761, 1.804, 25.46], [3.816, 1.898, 26.758], [3.844, 3.867, 17.136], [5.765, 3.846, 18.496], [5.767, 5.763, 19.866], [3.817, 5.787, 21.197], [3.723, 3.841, 22.496], [5.761, 3.841, 23.978], [5.761, 5.879, 25.459], [3.816, 5.785, 26.758], [0.034, 0.001, 28.144], [1.921, 0.001, 29.528], [1.921, 1.934, 30.858], [-0.007, 1.925, 32.207], [0.002, 3.841, 28.098], [1.922, 3.84, 29.469], [1.923, 5.748, 30.853], [-0.008, 5.757, 32.195], [3.807, 0.001, 28.143], [5.761, 0.001, 29.466], [5.761, 1.922, 30.832], [3.848, 1.925, 32.207], [3.839, 3.84, 28.096], [5.761, 3.84, 29.461], [5.759, 5.761, 30.826], [3.849, 5.756, 32.206]]}, "run_times": ["r²SCAN+rVV10 relaxation of a strained layer in VASP, 2 runs (32 atoms): 632 to 949 s each on 16 vCPUs (Intel Xeon).", "r²SCAN and HSE06 levels of a strained layer in VASP, 2 runs (32 atoms): 376 to 923 s each on 16 vCPUs (AMD EPYC, Intel Xeon).", "r²SCAN levels of a strained layer, without and with spin–orbit coupling, in VASP, 2 runs (32 atoms): 212 to 376 s each on 16 vCPUs (AMD EPYC, Intel Xeon).", "r²SCAN relaxation of the superlattice in VASP (96 atoms): 461 s on 60 vCPUs (AMD EPYC)."]}